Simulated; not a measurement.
{"formula": "IrCu3Zn4", "space_group": "Pmma", "property": "orbital make-up of the electronic states", "method": {"name": "r²SCAN, with Löwdin's projections of the states", "program": "our DFT code", "known_error": "In our tests on 61 crystals, our DFT code and VASP agreed within 0.05 eV on a centre and 1 point on a share nine times in ten, but another choice of orbitals often changes a share by 10 to 60% of itself, and typically moves a centre by 0.1 eV, or by 0.3 for an early metal's d and 0.7 for a metal's p."}, "notes": ["Our DFT code projects the states on free atoms' orbitals, made orthogonal by Löwdin's method, and our own script averages over energy, so counts and shares are approximate.", "A shell's centre is the mean energy of the middle 80% of its filled states, over all its element's atoms, and its marks are the means around their 10% and 90% points. Its count includes its share of the bonds, so a formally empty shell has one too.", "In our tests against measurement (in arXiv:1505.05245 and arXiv:2007.11150), r²SCAN put the d states of Zn and Cd 1.6 to 3.2 eV too high.", "Energies are from the Fermi level, and states are counted down to −12 eV, or −17 for Zn 3d. A shell may have gaps between its marks, so its centre is a mean and needn't be a level. Weight in a distant band can pull a mark far out, and the centre too.", "Densities of states are of both spins, and are converged to about 5%, except beside narrow peaks and in dips. Those at the Fermi level are averaged over about 0.1 eV, so beside a steep edge they take in its tail.", "These states are calculated without spin–orbit coupling, which would split Ir 5d."], "caution": "Some of these results are doubtful; see the notes after them.", "structure": {"cell": {"a": 8.552, "b": 5.443, "c": 4.412}, "sites": [["Ir", "2a", 0, 0, 0], ["Cu", "2b", 0, 0.5, 0], ["Cu", "2e", 0.25, 0, 0.3785], ["Cu", "2f", 0.25, 0.5, 0.3747], ["Zn", "4h", 0, 0.2533, 0.5], ["Zn", "4k", 0.25, 0.2539, 0.8838]], "relaxed_in": "r²SCAN", "starting_structure": "a calculated one from the Alexandria database"}, "values": {"filled_shells": {"Ir 5d": {"electrons_per_atom": 8.6, "centre_eV": -2.74, "lower_mark_eV": -5.8, "upper_mark_eV": -1.0}, "Cu 3d": {"electrons_per_atom": 9.8, "centre_eV": -3.41, "lower_mark_eV": -4.6, "upper_mark_eV": -2.4}, "Zn 3d": {"electrons_per_atom": 10.0, "centre_eV": -7.68, "lower_mark_eV": -8.2, "upper_mark_eV": -6.9}}, "states_at_the_fermi_level_per_eV_per_atom": 0.33, "mean_states_per_eV_per_atom_in_ranges_from_the_fermi_level": {"−1.5 to 0 eV": 0.36, "−0.3 to 0 eV": 0.32, "0 to 0.3 eV": 0.32, "0 to 1.5 eV": 0.29}, "shares_at_the_fermi_level_percent": {"Ir 5d": 26, "Cu 3d": 11, "Zn 3d": 1, "the rest": 62}, "states_at_the_fermi_level_per_eV_per_atom_of_its_element": {"Ir 5d": 0.68, "Cu 3d": 0.1, "Zn 3d": 0.01}}, "ground_state": {"method": "r²SCAN", "program": "our DFT code", "energy_above_hull_meV_per_atom": 42, "magnetic_order": "none"}, "notes_on_the_results": {"notes": ["Within 1.5 eV of the Fermi level the density of states, per eV and atom and averaged over about 0.1 eV, is highest (0.61) at the lower end of that range. Within 1.5 eV of the Fermi level it is lowest (0.25) at +1.25 eV.", "The rest of the states lies in shells that aren't named, such as most elements' outer s, or in no orbital, as between the atoms. At the Fermi level it is so large that the named shells are a poor description. Most metals' empty p shells aren't projected on, so their neighbours' counts and shares take in part of that weight.", "The remaining notes are on the crystal's structure and ground state.", "Started from a learned potential's guess instead, DFT relaxes the crystal into another form, with space group P4/mmm and 12.80 Å³ per atom, which is 4 meV per atom lower."]}, "run_times": {"this_property": ["Our DFT code, r²SCAN single point with density of states (16 atoms, 224 k-points, 1,440-point k-mesh for the density of states): 60 s on 16 vCPUs (Intel Xeon)."]}}